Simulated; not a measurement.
{"formula": "RbSmMo2O8", "space_group": "Pbcn", "property": "point defect", "of": {"defect": "Mo on Sm's site"}, "method": {"name": "DD-RSH-CAM supercell at one k-point, with the atoms held where r²SCAN left them after a search in PBEsol, and corrected for its size", "program": "VASP 6.6.1, with our DFT code for the band gap and the permittivities, and pydefect 0.10.1 for the correction"}, "notes": ["Each charge's spin was chosen at a k-point that splits degenerate levels, and in PBEsol unless another came close there, so a higher one may be the true one. Only the nearest neighbours are listed, so longer bonds may be left out.", "The remaining notes are on the crystal's structure and ground state.", "Sm is calculated as trivalent, with its 4f electrons held in the core, so their moment and levels are left out. Its PAW file is pslibrary's, regenerated with an added f projector that was set by agreement with VASP.", "Sm's empty 4f level may really lie below the conduction band, and narrow the gap.", "The gap in r²SCAN is usually too narrow, unless a real 4f level lies inside it."], "caution": "Some of these results are doubtful; see the notes after them.", "values": {"host_band_gap_eV": 7.1, "stable_charges": [3, 2, 1, 0, -1], "transition_levels": [{"charges": "+3/+2", "above_valence_band_eV": 1.52, "below_conduction_band_eV": 5.58}, {"charges": "+2/+1", "above_valence_band_eV": 2.95, "below_conduction_band_eV": 4.15}, {"charges": "+1/0", "above_valence_band_eV": 4.05, "below_conduction_band_eV": 3.05}, {"charges": "0/-1", "above_valence_band_eV": 6.46, "below_conduction_band_eV": 0.64}]}, "structure": {"cell": {"a": 5.142, "b": 19.161, "c": 8.147}, "sites": [["Rb", "4c", 0, 0.2282, 0.25], ["Sm", "4c", 0, 0.9945, 0.25], ["Mo", "8d", 0.0208, 0.4011, 0.5134], ["O", "8d", 0.1017, 0.3174, 0.9783], ["O", "8d", 0.2253, 0.4037, 0.3393], ["O", "8d", 0.2473, 0.4641, 0.0019], ["O", "8d", 0.2369, 0.41, 0.6834]], "relaxed_in": "r²SCAN", "starting_structure": "a measured one from the Crystallography Open Database"}, "ground_state": {"method": "r²SCAN", "program": "our DFT code", "energy_above_hull_meV_per_atom": 0, "magnetic_order_without_4f_moments": "none"}, "notes_on_the_results": {"notes": ["Charges from +3 to −1 were calculated, in a supercell of 96 atoms whose images lie 9.6 Å apart. There, at one mean-value k-point, away from Γ, VASP relaxed 24 defect structures with PBEsol, and then, with r²SCAN, the best at each charge that the defect held. A relaxation stops, often at its first step in the second functional, once it is predicted to gain under 4 meV more in the first or 8 meV in the second, and that gain is counted. One that runs out of steps may have up to 50 meV left. The size correction (after Kumagai and Oba) uses a static permittivity taken as 6.3 to 10.8 by axis. In our DFT code's perturbation theory with r²SCAN a polar vibration is too near zero in frequency to fix the permittivity, and that vibration is taken as real and very soft.", "VASP then ran DD-RSH-CAM on five of the defect's structures and on the perfect cell, with the atoms held. Those are the states that were stable in r²SCAN or might become so, with any other spin that lay lowest in PBEsol but that neither of the two could hold, and the hybrid hasn't tested any other charge. The valence-band top is the perfect cell's highest level, moved by r²SCAN's step from its k-point to the true top, and the gap of 7.1 eV is DD-RSH-CAM's by our DFT code. The 4f electrons of Sm are held in the core, so any band edge, level or trapping that they would bring is left out. DD-RSH-CAM's share of exact exchange falls from 100% at short range to 31% at long range, which is the inverse of the crystal's electronic permittivity, and is half way between at 0.4 Å. Where a band edge is made of d levels whose shell isn't full, DD-RSH-CAM's gap can be far too wide: by 1 to 3 eV in the monoxides from MnO to NiO (Liu et al., 2020, J. Phys.: Condens. Matter 32, 015502). In our tests it is 0.7 eV too wide in TiO₂, whose shell is empty, and in LiCoO₂, whose cobalt has no moment, it is 6.5 eV where HSE06 gives 4.2.", "As the Fermi level rises through the gap, the defect's charge goes from +3 to +2, then +1, then 0, then −1. (+3/+2) lies 1.52 eV above the valence-band top and 5.58 eV below the conduction-band bottom. (+2/+1) lies 2.95 eV above the valence-band top and 4.15 eV below the conduction-band bottom. (+1/0) lies 4.05 eV above the valence-band top and 3.05 eV below the conduction-band bottom. (0/−1) lies 6.46 eV above the valence-band top and 0.64 eV below the conduction-band bottom.", "Counting from the valence-band top, the study from r²SCAN's energies, in HSE06's gap of 5.1 eV, has (+3/+2) at 0.88 eV; (+2/+1) at 2.06 eV; (+1/0) at 2.98 eV; (0/−1) at 5.01 eV. That puts (+3/+2) 4.23 eV, (+2/+1) 3.05 eV, (+1/0) 2.13 eV and (0/−1) 0.09 eV below HSE06's conduction-band bottom.", "At a charge of +3, it has 6 O at 1.85 to 2.12 Å, where Sm had 8 O at 2.34 to 2.55 Å (of which 2 O are now 2.79 to 3.07 Å away), and lies 0.3 Å off the site, and 4 O atoms have moved 0.6 to 0.8 Å towards the defect's site. At a charge of +2, with one unpaired electron and 82% of the atoms' spin on one Mo, it has 6 O at 1.80 to 2.11 Å, where Sm had 8 O at 2.34 to 2.55 Å (of which 2 O are now 3.27 Å away), and lies 0.5 Å off the site, and 2 O atoms have moved 0.8 to 0.9 Å towards the defect's site. At a charge of +1, with two unpaired electrons and 89% of the atoms' spin on one Mo, it has 6 O at 1.93 to 2.10 Å, where Sm had 8 O at 2.34 to 2.55 Å (of which 2 O are now 3.28 to 3.32 Å away), and lies 0.6 Å off the site, and 2 O atoms have moved 0.7 to 0.8 Å towards the defect's site. At a charge of 0, with three unpaired electrons and 88% of the atoms' spin on one Mo, it has 6 O at 2.04 to 2.15 Å, where Sm had 8 O at 2.34 to 2.55 Å (of which 2 O are now 3.29 to 3.36 Å away), and lies 0.6 Å off the site, and 2 O atoms have moved 0.6 to 0.8 Å towards the defect's site. At a charge of −1, with two unpaired electrons and 66% of the atoms' spin on one Mo, it has 6 O at 1.99 to 2.21 Å, where Sm had 8 O at 2.34 to 2.55 Å (of which 2 O are now 3.30 to 3.43 Å away), and lies 0.6 Å off the site, and one O atom has moved 0.9 Å towards the defect's site.", "At a charge of +2, DD-RSH-CAM leaves a force of 2.0 eV/Å, net of any in the perfect cell, on an atom, so that state might gain up to some tenths of an eV by relaxing.", "At a charge of +3 at least one starting structure didn't settle, or rearranged the whole cell, and is left out. Where Mo has a partly filled d or f shell, its levels are less sure, since its structures and spins come from semilocal functionals, and a hybrid too can misplace such a shell.", "In the study in r²SCAN, the last hole at a charge of +3 is bound hardly more deeply, if at all, than one that traps itself in the perfect crystal, which gains 0.86 eV with its self-interaction avoided. So it may belong or pass to the host, and that charge may not be stable. In the study in r²SCAN, the last electron at a charge of −1 is bound hardly more deeply, if at all, than one that traps itself in the perfect crystal, which gains 0.74 eV with its self-interaction avoided. So it may belong or pass to the host, and that charge may not be stable.", "The remaining notes are on the crystal's structure and ground state.", "Learned potentials relaxed some other structures of this formula and put them higher, and DFT didn't calculate them, so one may still be lower."], "on_the_method": {"known_error": "This sort of defect wasn't checked systematically, but donors' levels deeper than 0.1 eV were 0.4 eV from measured ones on average, and anion vacancies' 0.2 eV."}}, "run_times": {"this_property": ["Our DFT code, r²SCAN DFPT permittivity and Born charges with their ground state (48 atoms, 12 k-points): 11 min on 16 vCPUs (Intel Xeon).", "Our DFT code, RPA@r²SCAN dielectric matrix at one q-point with its ground state (48 atoms, 2 k-points, 3,349 empty bands, 100 eV screening cutoff): 3.5 min on 16 vCPUs (AMD EPYC).", "Our DFT code, DD-RSH-CAM single point (48 atoms, 8 k-points): 3.1 min on 32 vCPUs (Intel Xeon).", "Our DFT code, DD-RSH-CAM's screened stand-in single point with band energies (48 atoms, 8 k-points, bands at 1 k-point): 3.5 min on 32 vCPUs (AMD EPYC).", "Our DFT code, r²SCAN single point (48 atoms, 12 k-points): 25 s on 4 vCPUs (Intel Xeon).", "Our DFT code, HSE06 single point with band energies (48 atoms, 8 k-points, bands at 1 k-point): 2.6 min on 32 vCPUs (Intel Xeon).", "Our DFT code, r²SCAN single point with band energies (48 atoms, 24 k-points, bands at 4 k-points): 14 s on 16 vCPUs (AMD EPYC).", "Our DFT code, r²SCAN DFPT Γ-point phonons, permittivity and Born charges with their ground state (48 atoms, 12 k-points): 37 min on 16 vCPUs (Intel Xeon).", "pydefect, finite-size charge corrections, 27 runs: 2 to 4 s each on 4 vCPUs, summing to 73 s.", "Its runs, timed or not, include those on the perfect crystal, and the semilocal search for the defect's structures."]}}